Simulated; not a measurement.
{"material": "amorphous SiO₂/largely crystalline HfO₂ with an oxide layer of 75% Ge and 25% Sr", "family": "dipole layers between amorphous silica and largely crystalline hafnia", "design": {"dopant": "Ge", "codopant": "Sr", "share": 25}, "added_cations_1e14_per_cm2": {"Ge": 5.44, "Sr": 1.81}, "method": "Learned potentials made this structure. NEP89 quenched the two films, and PET-MAD relaxed them, and then, with every mass set to 25 u, melted the middle of the stack at 5000 K, held it at 3200 K for 4.5 ps, cooled it to 1400 K in 9 ps and then to 100 K, and relaxed it. r²SCAN at 500 eV (PAW, Γ point, dipole correction) then relaxed it for up to 12 steps, towards 0.12 eV/Å. Atoms tagged 0 stayed where the potentials put them, and those tagged 2 moved as one body. The undoped stacks' and crystalline oxides' values were calculated beforehand in the DFT code, with the same PAW files. A threshold shift is the vacuum step of a blank, which is the same stack with a layer of HfO₂, less this stack's.", "check_against_measurements": "This method missed its check: for six elements, differences between mean shifts were 0.32 V off, where 0.25 was allowed and predicting no change gives 0.44. That supports a large change's direction, and not its size. The other quantities are unchecked. No measured shift was compared for Ge. Measured with Sr alone, in other stacks: the most negative of five caps of unknown dose (Kirsch et al., Applied Physics Letters, 2008), whose shifts were 0.25 to 0.6 V in size (Sivasubramani et al., VLSI Symposium 2007).", "limits": "There is no silicon channel, gate metal or fixed charge, and the layer was put at the interface by hand. The potentials have no explicit long-range electrostatics. PET-MAD's energies favour large dipoles more than r²SCAN's do, so it probably exaggerates differences between layers. The slab's free faces can set its gap. The melt's height is fixed by an assumed volume for each oxide, which the added thickness mostly repeats.", "note": "This is one small glass. Its step scatters from glass to glass by 0.6 to 1.2 V, depending on the layer, so only the mean of many is a prediction. A state's shares are as the DFT code divides it among the atoms, and another division would give other shares.", "zero_of_the_shifts": "The blank only adds HfO₂ to HfO₂, which should shift nothing, yet its vacuum step lies 0.26 ± 0.05 V from that of the stack with no layer, for an unknown cause. So the zero of these shifts is unsure by about that much, and those from the blank were mostly more negative than the measured ones.", "threshold_shift_of_all_cells_V": {"mean": -0.5, "standard_error": 0.07, "cells": 128, "mean_from_the_stack_with_no_layer": -0.235}, "r2SCAN": {"vacuum_step_hafnia_less_silica_eV": -1.748, "slab_gap_eV": 3.658, "highest_filled_state_shares": {"O": 0.94, "Si": 0.04, "Hf": 0.0, "Ge": 0.01, "Sr": 0.02}, "lowest_empty_state_shares": {"O": 0.39, "Si": 0.0, "Hf": 0.61, "Ge": 0.0, "Sr": 0.0}, "threshold_shift_V": -0.081, "largest_force_left_eV_per_angstrom": 0.064, "dopants": {"Ge": {"effective_coordination_number": 4.16, "oxygen_bond_angstrom": 1.772, "share_of_its_oxygens_on_Si": 0.27, "share_of_its_oxygens_on_Hf": 0.5}, "Sr": {"effective_coordination_number": 5.32, "oxygen_bond_angstrom": 2.539, "share_of_its_oxygens_on_Si": 0.46, "share_of_its_oxygens_on_Hf": 0.23}}, "Si_O_Si_bridges": 43, "oxygens_on_one_Si": 10, "O_O_bonds": 0}, "structure_from_the_learned_potentials": {"cell_angstrom": [10.5, 10.5, 29.0], "elements": "O O Si O O Si O O O O Si Si O Si O O Si Si Si O Si O O O Si Si O O O O Si Si O O O O Si O O O O O Si O Si Si O Si O O O O Si O O O O O O O O Si O Si Si Si O O Si O O O O O Hf O O O O O O Hf Hf Hf Hf O Hf Hf O O O O O O O Hf O Hf O O O O O O Hf O Hf Hf O O Hf O Hf O O O O O Hf Hf Hf O O Hf O O O Hf O O O Hf Hf O O Hf O O O O Hf Hf O O O O O Ge O O Sr O Ge O O O O Ge Ge O Sr O O Ge O Ge", "tags": "1001110011011110011100101001010001101000000101000011000101100111111101012112212121111221111122222121122112221122212211111111222211122122121122221111111111111111111111", "positions_angstrom": [[1.422, 5.763, 11.312], [4.109, 6.675, 7.359], [1.584, 4.051, 7.882], [9.25, 10.012, 11.99], [6.377, 6.392, 11.309], [1.575, 4.164, 11.016], [2.352, 7.379, 5.606], [8.678, 5.124, 7.499], [3.661, 2.168, 9.865], [8.842, 3.661, 9.621], [1.629, 8.667, 6.326], [9.339, 6.029, 12.958], [6.063, 2.077, 16.629], [1.568, 8.953, 9.482], [6.649, 0.017, 12.005], [1.655, 8.47, 7.952], [7.398, 9.168, 8.415], [2.77, 6.711, 11.225], [8.043, 0.275, 11.208], [9.324, 7.736, 18.272], [3.836, 0.393, 6.184], [2.869, 3.189, 7.414], [3.267, 2.89, 17.452], [0.127, 3.354, 7.718], [2.442, 6.739, 16.875], [7.943, 5.652, 6.135], [7.91, 9.407, 5.315], [0.092, 8.784, 10.14], [6.96, 10.434, 7.495], [2.544, 8.054, 10.377], [5.672, 6.67, 7.779], [6.789, 10.482, 5.874], [5.194, 10.15, 5.634], [2.099, 10.494, 9.53], [4.426, 9.814, 13.126], [5.534, 3.272, 6.54], [10.056, 8.614, 11.671], [0.074, 8.82, 5.838], [6.182, 8.06, 8.474], [6.534, 6.389, 6.447], [7.602, 4.289, 5.263], [2.514, 9.981, 5.932], [3.943, 3.288, 6.185], [4.56, 10.35, 10.429], [9.007, 8.393, 6.041], [5.049, 0.256, 11.937], [3.984, 0.674, 7.789], [2.973, 6.073, 6.353], [8.116, 2.613, 7.166], [3.692, 1.853, 5.43], [0.342, 3.154, 11.369], [1.79, 4.178, 9.447], [9.042, 3.619, 8.014], [3.614, 4.779, 5.53], [7.008, 1.477, 5.23], [3.938, 5.932, 10.464], [8.846, 6.849, 5.488], [2.877, 3.643, 11.825], [8.987, 4.608, 12.171], [8.65, 8.45, 7.639], [5.913, 5.393, 8.747], [3.582, 0.648, 9.356], [8.472, 1.864, 11.363], [9.221, 3.334, 11.158], [4.188, 2.926, 11.196], [5.521, 5.465, 10.382], [9.157, 7.283, 11.902], [5.426, 3.891, 10.871], [7.038, 2.917, 6.0], [7.838, 9.939, 9.806], [1.665, 5.462, 7.104], [4.676, 1.788, 12.249], [0.448, 5.956, 23.764], [6.497, 5.967, 16.488], [2.743, 4.207, 19.392], [8.088, 7.697, 21.755], [5.367, 0.702, 21.95], [4.693, 4.3, 18.566], [8.132, 2.446, 23.71], [3.924, 9.4, 19.997], [0.442, 2.456, 23.769], [5.352, 9.518, 17.825], [2.673, 7.684, 19.701], [0.056, 6.054, 18.296], [5.45, 6.074, 18.23], [0.44, 9.459, 23.77], [6.84, 4.197, 23.337], [7.956, 7.575, 19.697], [6.128, 7.966, 18.89], [2.032, 5.304, 17.541], [9.944, 9.526, 16.193], [7.042, 5.666, 19.332], [8.088, 4.195, 21.752], [8.132, 9.442, 23.715], [5.367, 4.202, 21.947], [1.59, 7.707, 23.341], [0.117, 0.704, 21.953], [2.622, 0.582, 19.627], [2.838, 7.713, 21.754], [6.08, 0.421, 19.092], [9.341, 0.647, 18.261], [8.088, 0.694, 21.757], [5.367, 7.705, 21.949], [9.298, 2.339, 20.178], [5.147, 2.272, 18.4], [0.115, 7.707, 21.954], [4.252, 2.452, 22.236], [6.838, 7.697, 23.34], [3.938, 2.319, 20.112], [3.786, 7.34, 17.672], [1.588, 0.707, 23.344], [8.137, 5.941, 23.71], [9.503, 2.451, 22.238], [6.821, 2.721, 19.578], [5.691, 2.45, 23.764], [2.883, 9.458, 23.714], [3.059, 7.098, 12.784], [1.544, 2.465, 19.467], [8.323, 4.089, 19.592], [10.417, 9.437, 18.203], [10.497, 2.306, 18.079], [1.332, 9.378, 19.756], [10.279, 4.178, 18.787], [7.919, 0.854, 19.7], [2.839, 4.205, 21.751], [2.888, 5.957, 23.705], [2.886, 2.46, 23.713], [9.505, 5.951, 22.238], [1.348, 7.729, 17.665], [0.275, 6.232, 13.733], [4.082, 6.16, 20.062], [9.501, 9.454, 22.241], [6.837, 0.697, 23.341], [4.796, 9.292, 15.858], [5.695, 5.95, 23.761], [4.255, 5.954, 22.232], [9.31, 6.016, 20.124], [0.117, 4.202, 21.953], [1.533, 6.008, 19.854], [9.401, 5.665, 16.668], [1.593, 4.204, 23.339], [4.251, 9.454, 22.24], [5.69, 9.45, 23.768], [2.838, 0.711, 21.758], [3.876, 0.539, 17.902], [8.534, 3.033, 17.597], [0.827, 2.306, 16.233], [2.435, 1.591, 16.676], [7.767, 9.046, 14.366], [0.741, 8.671, 12.76], [0.296, 0.359, 14.299], [7.785, 3.806, 15.07], [8.223, 9.835, 15.768], [8.478, 1.109, 15.362], [2.424, 6.635, 15.304], [1.422, 0.499, 17.822], [7.228, 9.678, 17.177], [7.995, 5.444, 15.695], [7.675, 2.458, 16.158], [2.108, 9.054, 14.689], [6.241, 7.698, 13.245], [2.937, 0.978, 15.093], [8.884, 9.458, 20.07], [3.645, 9.883, 14.738], [8.151, 6.206, 14.091], [1.654, 7.442, 13.855]]}, "structure_after_r2SCAN": {"cell_angstrom": [10.5, 10.5, 29.0], "elements": "O O Si O O Si O O O O Si Si O Si O O Si Si Si O Si O O O Si Si O O O O Si Si O O O O Si O O O O O Si O Si Si O Si O O O O Si O O O O O O O O Si O Si Si Si O O Si O O O O O Hf O O O O O O Hf Hf Hf Hf O Hf Hf O O O O O O O Hf O Hf O O O O O O Hf O Hf Hf O O Hf O Hf O O O O O Hf Hf Hf O O Hf O O O Hf O O O Hf Hf O O Hf O O O O Hf Hf O O O O O Ge O O Sr O Ge O O O O Ge Ge O Sr O O Ge O Ge", "tags": "1001110011011110011100101001010001101000000101000011000101100111111101012112212121111221111122222121122112221122212211111111222211122122121122221111111111111111111111", "positions_angstrom": [[1.42, 5.687, 11.313], [4.109, 6.675, 7.359], [1.584, 4.051, 7.882], [9.25, 9.811, 11.989], [6.357, 6.18, 11.37], [1.599, 4.091, 11.002], [2.352, 7.379, 5.606], [8.678, 5.124, 7.499], [3.554, 2.081, 9.891], [8.821, 3.566, 9.606], [1.629, 8.667, 6.326], [9.256, 5.834, 12.887], [5.975, 1.454, 16.355], [1.562, 8.878, 9.49], [6.668, 0.024, 12.0], [1.655, 8.47, 7.952], [7.398, 9.168, 8.415], [2.784, 6.61, 11.168], [8.073, 0.147, 11.226], [9.264, 7.067, 17.992], [3.836, 0.393, 6.184], [2.869, 3.189, 7.414], [3.172, 2.268, 17.297], [0.127, 3.354, 7.718], [2.409, 6.147, 16.627], [7.943, 5.652, 6.135], [7.91, 9.407, 5.315], [0.075, 8.646, 10.097], [6.96, 10.434, 7.495], [2.556, 7.962, 10.345], [5.672, 6.67, 7.779], [6.789, 10.482, 5.874], [5.194, 10.15, 5.634], [2.099, 10.412, 9.582], [4.407, 9.563, 12.93], [5.534, 3.272, 6.54], [10.017, 8.399, 11.606], [0.074, 8.82, 5.838], [6.182, 8.06, 8.474], [6.534, 6.389, 6.447], [7.602, 4.289, 5.263], [2.514, 9.981, 5.932], [3.943, 3.288, 6.185], [4.63, 10.286, 10.33], [9.007, 8.393, 6.041], [5.067, 0.126, 11.869], [3.984, 0.674, 7.789], [2.973, 6.073, 6.353], [8.116, 2.613, 7.166], [3.692, 1.853, 5.43], [0.388, 3.046, 11.284], [1.825, 4.177, 9.439], [9.042, 3.619, 8.014], [3.614, 4.779, 5.53], [7.008, 1.477, 5.23], [3.939, 5.826, 10.412], [8.846, 6.849, 5.488], [2.888, 3.587, 11.849], [8.98, 4.405, 12.128], [8.65, 8.45, 7.639], [5.913, 5.393, 8.747], [3.57, 0.577, 9.346], [8.588, 1.702, 11.337], [9.266, 3.18, 11.105], [4.157, 2.806, 11.202], [5.512, 5.333, 10.363], [9.134, 7.06, 11.804], [5.398, 3.74, 10.8], [7.038, 2.917, 6.0], [7.861, 9.872, 9.807], [1.665, 5.462, 7.104], [4.61, 1.635, 12.236], [0.353, 5.264, 23.491], [6.392, 5.384, 16.257], [2.679, 3.524, 19.115], [7.993, 7.005, 21.482], [5.273, 0.01, 21.678], [4.66, 3.631, 18.358], [8.037, 1.754, 23.437], [3.842, 8.726, 19.735], [0.348, 1.764, 23.496], [5.294, 8.84, 17.539], [2.575, 7.023, 19.439], [-0.008, 5.382, 18.021], [5.364, 5.422, 18.02], [0.346, 8.767, 23.498], [6.745, 3.505, 23.064], [7.9, 6.904, 19.419], [6.075, 7.312, 18.647], [2.013, 4.693, 17.259], [9.869, 8.91, 15.894], [6.985, 4.995, 19.046], [7.993, 3.503, 21.479], [8.037, 8.75, 23.443], [5.272, 3.51, 21.674], [1.495, 7.015, 23.069], [0.022, 0.012, 21.68], [2.545, -0.1, 19.363], [2.743, 7.021, 21.482], [6.004, -0.257, 18.798], [9.242, -0.028, 17.988], [7.993, 0.002, 21.484], [5.272, 7.013, 21.676], [9.216, 1.655, 19.897], [5.085, 1.606, 18.145], [0.02, 7.015, 21.682], [4.157, 1.761, 21.963], [6.744, 7.006, 23.067], [3.864, 1.614, 19.852], [3.744, 6.752, 17.434], [1.493, 0.015, 23.072], [8.042, 5.249, 23.437], [9.408, 1.759, 21.966], [6.758, 2.038, 19.303], [5.596, 1.758, 23.491], [2.788, 8.766, 23.442], [3.088, 6.956, 12.732], [1.453, 1.775, 19.231], [8.252, 3.417, 19.311], [10.339, 8.773, 17.893], [10.4, 1.637, 17.842], [1.246, 8.712, 19.483], [10.232, 3.51, 18.528], [7.834, 0.164, 19.433], [2.744, 3.513, 21.478], [2.794, 5.265, 23.432], [2.791, 1.768, 23.44], [9.41, 5.259, 21.965], [1.282, 7.087, 17.417], [0.168, 6.022, 13.704], [4.001, 5.494, 19.798], [9.406, 8.762, 21.969], [6.742, 0.005, 23.069], [4.766, 8.683, 15.539], [5.6, 5.259, 23.488], [4.16, 5.262, 21.96], [9.242, 5.342, 19.848], [0.022, 3.51, 21.68], [1.461, 5.334, 19.587], [9.316, 4.97, 16.44], [1.498, 3.512, 23.067], [4.156, 8.762, 21.967], [5.595, 8.758, 23.495], [2.743, 0.019, 21.485], [3.801, -0.115, 17.613], [8.452, 2.406, 17.333], [0.767, 1.703, 16.013], [2.366, 0.98, 16.474], [7.646, 8.597, 14.023], [0.734, 8.405, 12.662], [0.248, -0.002, 14.115], [7.643, 3.256, 14.813], [8.159, 9.258, 15.467], [8.441, 0.55, 15.148], [2.412, 6.148, 15.06], [1.344, -0.161, 17.548], [7.163, 8.978, 16.869], [7.893, 4.872, 15.476], [7.575, 1.884, 15.883], [2.061, 8.673, 14.663], [5.912, 7.178, 13.42], [2.993, 0.57, 14.885], [8.812, 8.776, 19.806], [3.622, 9.464, 14.519], [8.051, 5.848, 14.012], [1.597, 7.134, 13.752]]}, "run_times": ["melt and quench of 2 cells with the learned potential PET-MAD, 64 runs (166 atoms): 2,012 to 7,295 s each on 4 vCPUs (AMD EPYC, Intel Xeon).", "r²SCAN relaxation, 128 runs (166 atoms): 103 to 1,021 s each on 16 vCPUs (AMD EPYC, Intel Xeon).", "HSE06 single point, 4 runs (166 atoms): 735 to 802 s each on 16 vCPUs (AMD EPYC, Intel Xeon)."]}